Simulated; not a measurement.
{"formula": "C21H36O8", "space_group": "P1", "property": "orbital make-up of the electronic states", "method": {"name": "r²SCAN+rVV10, with Löwdin's projections of the states", "program": "our DFT code", "known_error": "In our tests on 61 crystals, our DFT code and VASP agreed within 0.05 eV on a centre and 1 point on a share nine times in ten, but another choice of orbitals often changes a share by 10 to 60% of itself, and typically moves a centre by 0.1 eV, or by 0.3 for an early metal's d and 0.7 for a metal's p."}, "notes": ["Our DFT code projects the states on free atoms' orbitals, made orthogonal by Löwdin's method, and our own script averages over energy, so counts and shares are approximate.", "A shell's centre is the mean energy of the middle 80% of its filled states, over all its element's atoms, and its marks are the means around their 10% and 90% points. Its count includes its share of the bonds, so a formally empty shell has one too.", "What a shell has below the lowest energy that is counted, as in the 2s bands of N, O and F, is left out, so its count can be short.", "Energies are from the valence-band top, and states are counted down to −12 eV. A shell may have gaps between its marks, so its centre is a mean and needn't be a level. Weight in a distant band can pull a mark far out, and the centre too.", "The shares of the highest filled and the lowest empty state are means over any states that are degenerate with them. Those within 0.3 eV can differ, since a flatter band nearby can outweigh that state.", "The rest of the states lies in shells that aren't named, such as most elements' outer s, or in no orbital, as between the atoms.", "The remaining notes are on the crystal's structure and ground state.", "In a crystal of molecules, the gap in r²SCAN+rVV10 was typically 35 to 45% narrower than by G₀W₀ in our tests."], "values": {"filled_shells": {"C 2p": {"electrons_per_atom": 2.8, "centre_eV": -4.24, "lower_mark_eV": -8.2, "upper_mark_eV": -1.5}, "H 1s": {"electrons_per_atom": 0.7, "centre_eV": -4.6, "lower_mark_eV": -9.8, "upper_mark_eV": -1.8}, "O 2p": {"electrons_per_atom": 4.6, "centre_eV": -3.44, "lower_mark_eV": -7.7, "upper_mark_eV": -0.7}}, "shares_within_0.3_eV_of_the_valence_band_top_percent": {"O 2p": 63, "C 2p": 30, "H 1s": 4, "the rest": 3}, "shares_within_0.3_eV_of_the_conduction_band_bottom_percent": {"C 2p": 52, "O 2p": 32, "H 1s": 11, "the rest": 5}, "shares_of_the_highest_filled_state_percent": {"O 2p": 62, "C 2p": 31, "H 1s": 4, "the rest": 3}, "shares_of_the_lowest_empty_state_percent": {"C 2p": 49, "O 2p": 32, "H 1s": 13, "the rest": 6}}, "structure": {"cell": {"a": 6.306, "b": 8.184, "c": 10.622, "alpha": 107.97, "beta": 95.55, "gamma": 93.09}, "sites": [["C", "1a", 0, 0, 0], ["C", "1a", 0.0022, 0.7631, 0.1106], ["C", "1a", 0.0445, 0.2588, 0.2679], ["C", "1a", 0.079, 0.3112, 0.1459], ["C", "1a", 0.0915, 0.5242, 0.4454], ["C", "1a", 0.0994, 0.0753, 0.2577], ["C", "1a", 0.2228, 0.98, 0.9533], ["C", "1a", 0.2414, 0.6365, 0.5615], ["C", "1a", 0.34, 0.0595, 0.2701], ["C", "1a", 0.4558, 0.4969, 0.9349], ["C", "1a", 0.5991, 0.6219, 0.1753], ["C", "1a", 0.6061, 0.6407, 0.0369], ["C", "1a", 0.6753, 0.3466, 0.5617], ["C", "1a", 0.6943, 0.9543, 0.7017], ["C", "1a", 0.7236, 0.9297, 0.5601], ["C", "1a", 0.8133, 0.4365, 0.6886], ["C", "1a", 0.8352, 0.8763, 0.891], ["C", "1a", 0.838, 0.6412, 0.0006], ["C", "1a", 0.8725, 0.6892, 0.8752], ["C", "1a", 0.9462, 0.187, 0.0222], ["C", "1a", 0.9718, 0.9526, 0.1284], ["H", "1a", 0.0374, 0.6685, 0.8556], ["H", "1a", 0.0332, 0.4423, 0.1624], ["H", "1a", 0.1142, 0.067, 0.443], ["H", "1a", 0.1624, 0.7346, 0.0836], ["H", "1a", 0.1553, 0.2233, 0.6641], ["H", "1a", 0.1653, 0.7503, 0.6131], ["H", "1a", 0.213, -0.0293, 0.8485], ["H", "1a", 0.2492, 0.315, 0.1339], ["H", "1a", 0.2927, 0.8656, 0.9644], ["H", "1a", 0.3862, 0.6755, 0.5255], ["H", "1a", 0.3354, 0.0908, 0.0066], ["H", "1a", 0.3342, 0.0965, 0.6696], ["H", "1a", 0.3012, 0.4859, 0.9714], ["H", "1a", 0.3727, 0.9253, 0.2525], ["H", "1a", 0.2899, 0.565, 0.6293], ["H", "1a", 0.4209, 0.1093, 0.2017], ["H", "1a", 0.4093, 0.1334, 0.3709], ["H", "1a", 0.4334, 0.6134, 0.1966], ["H", "1a", 0.4255, 0.5183, 0.8388], ["H", "1a", 0.5227, 0.372, 0.9179], ["H", "1a", 0.6268, 0.4378, 0.5108], ["H", "1a", 0.5452, 0.7647, 0.0399], ["H", "1a", 0.5852, 0.966, 0.509], ["H", "1a", 0.5302, 0.2871, 0.5844], ["H", "1a", 0.6678, 0.5042, 0.1814], ["H", "1a", 0.6866, 0.7296, 0.2545], ["H", "1a", 0.6731, 0.9036, 0.9137], ["H", "1a", 0.8664, 0.0084, 0.5563], ["H", "1a", 0.7605, 0.2474, 0.4979], ["H", "1a", 0.7756, 0.1952, 0.0337], ["H", "1a", 0.8042, 0.9712, 0.146], ["H", "1a", 0.7551, 0.7966, 0.5105], ["H", "1a", 0.8838, 0.5093, 0.9825], ["H", "1a", 0.8766, 0.2666, 0.2856], ["H", "1a", 0.9724, 0.2245, 0.934], ["H", "1a", 0.9928, 0.7392, 0.2054], ["O", "1a", 0.0123, 0.0287, 0.3621], ["O", "1a", 0.1736, 0.3759, 0.3846], ["O", "1a", 0.24, 0.1386, 0.6103], ["O", "1a", 0.5444, 1.0167, 0.7579], ["O", "1a", 0.739, 0.5847, 0.7559], ["O", "1a", 0.8573, 0.8982, 0.7629], ["O", "1a", 0.9176, 0.5606, 0.4087], ["O", "1a", 0.9746, 0.3848, 0.7306]], "relaxed_in": "r²SCAN+rVV10", "starting_structure": "a measured one from the Crystallography Open Database"}, "ground_state": {"method": "r²SCAN+rVV10", "program": "our DFT code", "energy_above_hull_meV_per_atom": 114, "magnetic_order": "none"}, "notes_on_the_results": {"notes": ["The remaining notes are on the crystal's structure and ground state.", "Its volume ends 8% smaller than in the measured structure from which it began. The calculation leaves out thermal and zero-point expansion."]}, "run_times": {"this_property": ["Our DFT code, r²SCAN+rVV10 single point with density of states (65 atoms, 48 k-points, 378-point k-mesh for the density of states): 4.0 min on 16 vCPUs (AMD EPYC)."]}}